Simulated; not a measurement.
{"formula": "Y2Rh5GaB2", "space_group": "P4/mbm", "property": "optical response and colour of a metal", "method": {"name": "r²SCAN", "program": "dft", "known_error": "In our tests on 21 metals, its reflectance near 633 nm missed the measured one by 4 percentage points in the median, but by 19 to 28 in copper, TiN and AuAl₂, and in an earlier test by 38 in VN."}, "notes": ["The spectrum is that of independent particles, without local fields or spin–orbit coupling. The free electrons' damping isn't calculated, but taken as 0.1 eV. The transitions between bands are smeared by 0.1 eV, and their lifetimes, which would smooth peaks and dips, are left out.", "A reflectance is a flat surface's at normal incidence, and the colour is that of its mirror reflection in daylight. They and ε are means over polarisations. The film is free-standing and has that mean ε, and the sunlight is AM1.5G. The sphere is far smaller than the wavelength, and a value for a range is a mean over photon energy.", "The lowest plasmon is taken as the first energy at which ε₁ rises through zero with an ε₂ under 2, or under 5 if that zero is sharp. The strongest peak of energy loss can lie far higher. Over 8 eV ε₁ often grazes zero, so the plasmon can be many eV wide, and another zero could have counted. Its energy hasn't been tested against measurement."], "structure": {"cell": {"a": 9.456, "c": 3.161}, "sites": [["Y", "4g", 0.1758, 0.6758, 0], ["Rh", "2c", 0, 0.5, 0.5], ["Rh", "8j", 0.0696, 0.2194, 0.5], ["Ga", "2a", 0, 0, 0], ["B", "4g", 0.3778, 0.8778, 0]], "relaxed_in": "r²SCAN", "starting_structure": "a calculated one from the Alexandria database"}, "values": {"unscreened_plasma_energy_of_free_electrons_eV": 2.97, "least_unscreened_plasma_energy_over_polarisations_eV": 2.51, "polarisation_of_plasmon_and_onset": "along c", "lowest_plasmon_eV": 13.25, "interband_onset_eV": null, "reflectance_percent": {"450 nm": 45, "550 nm": 49, "633 nm": 49, "650 nm": 49}, "permittivity_at_633_nm": {"ε1": 5.0, "ε2": 19}, "interband_ε2": {"0.5 eV": 41, "0.75 eV": 46, "1 eV": 29, "1.25 eV": 21, "1.5 eV": 19, "2 eV": 18, "3 eV": 13, "5 eV": 11}, "colour_CIELAB": {"L*": 75, "a*": -2, "b*": 3, "C*": 3}, "sunlight_absorbed_by_an_opaque_piece_percent": 48, "daylight_through_a_10_nm_film_percent": 25, "width_of_hyperbolic_range_eV": 0.0, "absorption_of_a_small_sphere_in_water_um2_per_um3": {"400 to 700 nm": 14, "700 to 1350 nm": 5.8}, "mean_interband_ε2_from_800_to_2500_nm": 31}, "ground_state": {"method": "r²SCAN", "program": "dft", "energy_above_hull_meV_per_atom": 0, "magnetic_order": "none"}, "notes_on_the_results": {"notes": ["The free electrons' plasma energy is 2.97 eV (2.5 across c and 3.7 along c). The plasmon is given for light polarised along c, where the crystal conducts best. That polarisation's ε₁ first rises through zero at 0.45 eV, but with an ε₂ of 59 that is too damped to count as a plasmon. The lowest zero that is sharp, or has little loss, is the plasmon at 13.25 eV.", "For light polarised along c, the ε₂ of the transitions between bands is already over 1 at 0.3 eV, the lowest energy that is looked at, so no onset is given. A clear window, in which it stays under 1 just above the plasmon, is looked for only where the plasmon lies under 5 eV.", "At 633 nm, depending on the polarisation, it reflects 52% across c and 42% along c, a contrast of 9 points by the unrounded values.", "The absorption of a small sphere of it in water has no strong, clear peak between 0.5 and 5 eV, but rises to 38 μm² per μm³ by 5 eV. The sphere's plasmon needs ε₁ near −3.5 and a small ε₂.", "From 0.67 eV to 1.51 eV, ε₁ is negative for one polarisation and positive for another, and that is the widest of several such stretches. But to count as hyperbolic it has to be larger in size than ε₂ in both, and no such range is 0.05 eV wide. Within that stretch it comes nearest at 1.31 eV, where ε is 9.1 + 24i across c and −6.0 + 16i along c."]}, "run_times": {"this_property": ["r²SCAN single point with independent-particle optics (20 atoms, 224 k-points, 112-point k-mesh for the optics, 285 bands, k·p interpolation between the k-points): 3.4 min on 4 vCPUs (Intel Xeon)."]}}